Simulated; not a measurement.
{"formula": "Zn2WO4", "space_group": "C2/c", "property": "orbital make-up of the electronic states", "method": {"name": "r²SCAN+U (U = 3 eV on W), with Löwdin's projections of the states", "program": "our DFT code", "known_error": "In our tests on eleven compounds of Cr to Ni, VASP's U, which acts on other orbitals than our DFT code's, gave the d states 1 to 9 points more of the valence edge, in one made the lowest empty state another band's, and moved the d states' centre up by up to 0.4 eV and the anion's p down by up to 0.6 in the five where those were compared, while another choice of orbitals often changes a share by 10 to 60% of itself."}, "notes": ["Our DFT code projects the states on free atoms' orbitals, made orthogonal by Löwdin's method, and our own script averages over energy, so counts and shares are approximate.", "A shell's centre is the mean energy of the middle 80% of its filled states, over all its element's atoms, and its marks are the means around their 10% and 90% points. Its count includes its share of the bonds, so a formally empty shell has one too.", "What a shell has below the lowest energy that is counted, as in the 2s bands of N, O and F, is left out, so its count can be short.", "In our tests against measurement (in arXiv:1505.05245 and arXiv:2007.11150), r²SCAN put the d states of Zn and Cd 1.6 to 3.2 eV too high.", "Energies are from the valence-band top, and states are counted down to −12 eV, or −17 for Zn 3d. A shell may have gaps between its marks, so its centre is a mean and needn't be a level. Weight in a distant band can pull a mark far out, and the centre too.", "The U lowers the filled states of the shell that it acts on and raises the empty ones, so these figures depend on its size.", "The shares of the highest filled and the lowest empty state are means over any states that are degenerate with them. Those within 0.3 eV can differ, since a flatter band nearby can outweigh that state.", "These states are calculated without spin–orbit coupling, which would split W 5d.", "The remaining notes are on the crystal's structure and ground state.", "In our tests on oxides, the gap in r²SCAN with a U missed measured ones by 0.5 eV on average, and was about as often too wide as too narrow."], "caution": "Some of these results are doubtful; see the notes after them.", "values": {"filled_shells": {"Zn 3d": {"electrons_per_atom": 10.0, "centre_eV": -6.2, "lower_mark_eV": -7.1, "upper_mark_eV": -4.9}, "W 5d": {"electrons_per_atom": 3.0, "centre_eV": -6.44, "lower_mark_eV": -8.1, "upper_mark_eV": -3.9}, "O 2p": {"electrons_per_atom": 5.0, "centre_eV": -5.05, "lower_mark_eV": -7.8, "upper_mark_eV": -3.0}}, "shares_within_0.3_eV_of_the_valence_band_top_percent": {"O 2p": 18, "W 5d": 6, "Zn 3d": 2, "the rest": 73}, "shares_within_0.3_eV_of_the_conduction_band_bottom_percent": {"W 5d": 59, "O 2p": 22, "the rest": 19}, "shares_of_the_highest_filled_state_percent": {"O 2p": 23, "W 5d": 3, "Zn 3d": 2, "the rest": 72}, "shares_of_the_lowest_empty_state_percent": {"W 5d": 51, "O 2p": 18, "the rest": 31}}, "structure": {"cell": {"a": 7.931, "b": 10.896, "c": 4.792, "beta": 115.26}, "sites": [["Zn", "8f", 0.1431, 0.1197, 0.4663], ["W", "4e", 0, 0.6028, 0.25], ["O", "8f", 0.1516, 0.4501, 0.1587], ["O", "8f", 0.1515, 0.2948, 0.6766]], "relaxed_in": "r²SCAN+U (U = 3 eV on W)", "starting_structure": "a calculated one from the Open Quantum Materials Database"}, "ground_state": {"method": "r²SCAN+U", "program": "our DFT code", "energy_above_hull_meV_per_atom": 133, "magnetic_order": "none"}, "notes_on_the_results": {"notes": ["The rest of the states lies in shells that aren't named, such as most elements' outer s, or in no orbital, as between the atoms. At the valence-band top it is so large that the named shells are a poor description. Most metals' empty p shells aren't projected on, so their neighbours' counts and shares take in part of that weight.", "The remaining notes are on the crystal's structure and ground state.", "The lowest calculated mixture of competing phases rests on the fitted energy of W, with which that metal's compounds are usually off by 0.1 eV for each of its atoms, and seldom by over 0.3. Alloys and other metal-rich compounds of W are left out in r²SCAN+U, and one of them might lower the mixture."]}, "run_times": {"this_property": ["Our DFT code, r²SCAN+U single point with density of states (14 atoms, 150 k-points, 1,300-point k-mesh for the density of states): 26 s on 16 vCPUs (AMD EPYC)."]}}